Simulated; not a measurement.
{"formula": "Rb3Ba2NpTe6", "space_group": "C2/m", "property": "relaxed structure and formation energy", "method": {"name": "r²SCAN+rVV10", "program": "dft", "known_error": "On compounds of Pa to Cm in our tests, with or without rVV10, it missed over 50 measured formation enthalpies by 0.07 to 0.08 eV per atom and 147 volumes by 2.2% on average."}, "notes": ["A learned potential took the relaxation's first steps, and DFT finished it. No distortion of lower symmetry was looked for, except any that an order of spins or orbitals brings, so the crystal may be unstable against one.", "The values with spin–orbit coupling rest on a further run, with no atom moved and the spins started along c. All the others leave it out. With Pa to Cm we haven't tested the coupling's effect on the formation energy against measurement, and it can differ much between functionals and between programs.", "The hull is built from a list of measured and predicted phases of these elements, in the same method. Most of those were relaxed by a learned potential and then loosely by DFT, which in a few left the potential's cell as it was.", "In our tests the cohesive energies of Th to Cm missed by up to 1 eV per atom.", "A label such as Rb1 counts that element's sites, in the structure's order.", "The formation energy is relative to bcc Rb, bcc Ba, α-Np and trigonal Te.", "Our list of phases has no other structure of this formula, so none was compared.", "A partly filled 5f shell has several states in r²SCAN, and a calculation can end in one that is up to 0.1 eV per atom above the lowest, with another gap and another ranking of the magnetic orders.", "The moments on neptunium are the spins alone, without the orbital moment, which opposes the spin and is usually as large or larger. The real moments on neptunium, and their order, may be quite different, or they may vanish.", "Neptunium has no stable isotope, so this crystal is radioactive.", "Its gap is called direct or indirect in the zone of the magnetic cell, which is twice as large as the crystal's primitive cell and folds its bands.", "r²SCAN+rVV10 can choose the wrong magnetic order, or give one to a crystal that really has none."], "caution": "Some of these results are doubtful; see the notes after them.", "values": {"formation_energy_eV_per_atom": -1.449, "energy_above_hull_meV_per_atom": 77, "cohesive_energy_eV_per_atom": 3.69, "band_gap_eV": 0.33, "gap_is_direct": false, "least_direct_gap_eV": 0.39, "density_g_per_cm3": 4.99, "volume_Å3_per_atom": 42.49, "magnetic_order": "antiferromagnetic", "kind_of_order_is_decided_in_this_method": true, "net_moment_μB_per_formula_unit": 0.0, "formation_energy_with_spin_orbit_eV_per_atom": -1.455, "band_gap_with_spin_orbit_eV": 0.37, "dimensions_of_bonding": 3, "is_polar": false, "nearest_neighbours_Å": {"Np–Te": 3.05, "Ba–Te": 3.46, "Rb–Te": 3.59}, "neighbours": {"Rb1": "6 Te (4 at 3.59 and 2 at 3.95 Å) [RbTe₆ octahedron, uneven bonds, angles 73 to 107°]", "Rb2": "6 Te (2 at 3.60, 2 at 3.65 and 2 at 3.83 Å) [RbTe₆ octahedron, angles 72 to 102°]", "Ba": "6 Te (2 at 3.46, 2 at 3.47 and 2 at 3.48 Å) [BaTe₆ octahedron, angles 78 to 96°]", "Np": "6 Te (2 at 3.05 and 4 at 3.06 Å) [NpTe₆ octahedron]", "Te1": "1 Np at 3.05 Å, 2 Ba at 3.48 Å and 3 Rb (2 at 3.65 and 1 at 3.95 Å)", "Te2": "1 Np at 3.06 Å, 2 Ba at 3.46 and 3.47 Å and 3 Rb (1 at 3.59, 1 at 3.60 and 1 at 3.83 Å)"}, "lowest_mixture_of_other_formulas": [{"formula": "BaTe", "space_group": "Fm-3m", "share_of_atoms": 0.333, "formation_energy_eV_per_atom": -2.114, "structure_is_from": "the Materials Project"}, {"formula": "Rb2Te2", "space_group": "Pbam", "share_of_atoms": 0.333, "formation_energy_eV_per_atom": -1.033, "structure_is_from": "the Materials Project"}, {"formula": "RbNpTe2", "space_group": "R-3m", "share_of_atoms": 0.333, "formation_energy_eV_per_atom": -1.432, "structure_is_from": "Alexandria"}], "energy_above_that_mixture_meV_per_atom": 77}, "structure": {"cell": {"a": 8.364, "b": 14.437, "c": 8.896, "beta": 108.31}, "sites": [["Rb", "2a", 0, 0, 0], ["Rb", "4g", 0, 0.323, 0], ["Ba", "4h", 0, 0.1652, 0.5], ["Np", "2d", 0, 0.5, 0.5], ["Te", "4i", 0.281, 0, 0.7165], ["Te", "8j", 0.2185, 0.3516, 0.7132]], "relaxed_in": "r²SCAN+rVV10", "before_relaxation": {"source": "a calculated one from the Alexandria database", "space_group": "C2/m", "cell": {"a": 8.506, "b": 14.71, "c": 8.957, "beta": 108.72}, "sites": [["Rb", "2a", 0, 0, 0], ["Rb", "4g", 0, 0.3266, 0], ["Ba", "4h", 0, 0.1661, 0.5], ["Np", "2d", 0, 0.5, 0.5], ["Te", "4i", 0.2798, 0, 0.7079], ["Te", "8j", 0.2162, 0.3533, 0.7083]]}}, "notes_on_the_results": {"notes": ["Through its 6 Te, Ba shares edges with 3 Ba and 3 Np. Through its 6 Te, Np shares edges with 6 Ba. That count leaves out Rb.", "Spin–orbit coupling changes the gap by at most a third, and on average narrows the direct gaps by under a third of the least one, so the bands are taken not to be inverted by it. Its band edges weren't searched for again with spin–orbit coupling, so its gap with that may be too wide.", "In r²SCAN+rVV10, a gap as narrow as this crystal's is often half the real one, or less."]}, "run_times": {"relaxation_and_ground_state": ["The learned potential PET-OMat, first guess at the structure, which DFT may not use (12 atoms): 11 s on 4 vCPUs (AMD EPYC).", "r²SCAN+rVV10 single point (12 atoms, 3×3×3 k-mesh, spin-polarised): 3.4 min on 4 vCPUs (Intel Xeon).", "r²SCAN+rVV10 single point, 9 runs (spin-polarised): from 38 s (12 atoms, 48 k-points, light settings) to 3.1 min (12 atoms, 128 k-points) on 16 vCPUs, summing to 14 min.", "r²SCAN+rVV10 relaxation, 5 runs (spin-polarised): from 5.5 min (12 atoms, 84 k-points, 5 steps) to 7.9 min (24 atoms, 48 k-points, 5 steps) on 16 vCPUs, summing to 32 min.", "r²SCAN+rVV10 single point with band energies, 4 runs (24 atoms, spin-polarised): from 2.8 min (12 k-points, bands at 14 k-points) to 8.3 min (48 k-points, bands at 81 k-points) on 16 vCPUs, summing to 21 min.", "r²SCAN+rVV10+SOC single point with band energies (24 atoms, 12 k-points, bands at 14 k-points): 32 min on 16 vCPUs (Intel Xeon).", "Together these used 26 vCPU-hours."]}}